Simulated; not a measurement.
{"formula": "C22H12N2O2S", "space_group": "P-1", "property": "refractive index and optical absorption", "method": {"name": "r²SCAN+rVV10 by independent particles, moved to HSE06's gap, without excitons, local fields, phonons or spin–orbit coupling", "program": "dft", "known_error": "In our tests on three crystals of molecules or rare-gas atoms the refractive index was 6 to 9% too high, partly because their relaxed cells are denser than the measured ones."}, "notes": ["Local fields, which are strong in a molecule or a molecular ion, would lower the index most along its bonds, and can halve the birefringence, though they hardly changed a carbonate's.", "The onsets rest on HSE06's gap, which is too narrow in such crystals, and leave out excitons, which lower a real edge and so take back much of that error, or reverse it. In our two tests, that gap lay 0.3 and 0.4 eV above the measured edge of absorption.", "Coordinates of k are in the reciprocal axes of the conventional cell."], "caution": "The crystal's structure or ground state is in some doubt; see the notes after the results.", "values": {"refractive_index_at_long_wavelengths": 2.16, "electronic_permittivity": 4.65, "refractive_index_at_589_nm": 2.93, "refractive_index_at_589_nm_by_polarisation": {"at 18° from a": 1.89, "at 25° from b": 2.86, "at 34° from c": 3.73}, "birefringence_at_long_wavelengths": 0.777, "birefringence_at_589_nm": 1.834, "abbe_number": null, "onset_of_direct_absorption_at_1_per_μm_eV": 1.6, "onset_above_band_gap_eV": 0.02, "onset_of_direct_absorption_at_10_per_μm_eV": 2.12, "direct_absorption_at_589_nm_per_μm": 8.9, "efficiency_of_an_ideal_solar_cell_0.5_μm_thick_by_direct_absorption_percent": 22.6}, "structure": {"cell": {"a": 7.035, "b": 10.478, "c": 10.571, "alpha": 97.68, "beta": 93.02, "gamma": 98.95}, "sites": [["C", "2i", 0.1002, 0.3213, 0.467], ["C", "2i", 0.1152, 0.1925, 0.4836], ["C", "2i", 0.1239, 0.3594, 0.349], ["C", "2i", 0.1503, 0.1029, 0.3833], ["C", "2i", 0.1608, 0.2699, 0.2445], ["C", "2i", 0.1732, 0.1379, 0.2596], ["C", "2i", 0.1837, 0.3097, 0.1237], ["C", "2i", 0.2078, 0.0504, 0.1491], ["C", "2i", 0.2133, 0.9148, 0.1528], ["C", "2i", 0.2206, 0.2256, 0.0203], ["C", "2i", 0.2345, 0.0944, 0.0298], ["C", "2i", 0.2511, 0.8255, 0.0343], ["C", "2i", 0.2738, 0.0078, 0.9148], ["C", "2i", 0.2814, 0.8742, 0.9152], ["C", "2i", 0.3061, 0.0604, 0.8002], ["C", "2i", 0.3178, 0.7923, 0.8013], ["C", "2i", 0.3287, 0.658, 0.7939], ["C", "2i", 0.3392, 0.9837, 0.6906], ["C", "2i", 0.3449, 0.8499, 0.687], ["C", "2i", 0.3647, 0.5868, 0.6811], ["C", "2i", 0.3787, 0.7739, 0.5724], ["C", "2i", 0.3891, 0.6439, 0.5691], ["H", "2i", 0.0702, 0.3891, 0.5473], ["H", "2i", 0.0966, 0.1626, 0.5772], ["H", "2i", 0.1134, 0.4579, 0.3323], ["H", "2i", 0.1602, 0.0047, 0.3994], ["H", "2i", 0.1696, 0.4092, 0.1123], ["H", "2i", 0.236, 0.2633, 0.9306], ["H", "2i", 0.3081, 0.6099, 0.8772], ["H", "2i", 0.3069, 0.1628, 0.796], ["H", "2i", 0.3742, 0.4844, 0.6799], ["H", "2i", 0.3632, 0.0274, 0.604], ["H", "2i", 0.3952, 0.8198, 0.4867], ["H", "2i", 0.4141, 0.5864, 0.4804], ["O", "2i", 0.0225, 0.6182, 0.2117], ["O", "2i", 0.3711, 0.6675, 0.2734], ["N", "2i", 0.1858, 0.854, 0.2514], ["N", "2i", 0.2515, 0.7062, 0.0548], ["S", "2i", 0.2059, 0.6991, 0.206]], "relaxed_in": "r²SCAN+rVV10", "starting_structure": "a measured one from the Crystallography Open Database"}, "ground_state": {"method": "r²SCAN+rVV10", "program": "dft", "energy_above_hull_meV_per_atom": 243, "magnetic_order": "none"}, "notes_on_the_results": {"notes": ["Every transition is moved up by 0.50 eV, which makes the least direct gap 1.58 eV, as in HSE06. That is also its band gap.", "The transition across r²SCAN+rVV10's least direct gap, at the zone-boundary point k = (0, 0, 0.5), is weak: its Kane energy 2|p|²/m is 0.03 eV, as a mean over polarisations. The first transition at that point whose mean Kane energy is 1 eV or more lies 0.77 eV higher.", "Some polarisation reaches 1 per μm at 1.58 eV, and at 2.02 eV all of them do, a spread of 0.44 eV. The first polarisation lies at 23° from a and the last at 21° from a, 20° apart. In between, the strongest absorption falls back to 0.20 per μm, at 1.77 eV.", "Up to 9 eV, the mean ε₂, smoothed by 0.1 eV, has 5 peaks, of which the lowest in energy and the most prominent are 5.9 at 2.4 eV, 6.2 at 4.2 eV, 2.5 at 5.4 eV and 2.5 at 5.8 eV.", "Light of 589 nm lies above the direct gap, so the index there is the real part of a complex one, which we haven't tested and which can change fast with the wavelength. The mean index doesn't rise from 656 nm to 486, where it is 2.58 and 1.97, so it has no Abbe number.", "Sunlight (AM1.5G) offers 26.2 mA/cm² above the band gap of 1.58 eV, of which a film 500 nm thick on a mirror, with no reflection at its front, absorbs 19.2. With only the radiative loss of a perfect absorber with that gap, a film's efficiency would be 22.6%.", "The remaining notes are on the crystal's structure and ground state.", "In our tests on crystals of molecules, so narrow a gap in r²SCAN+rVV10 was typically 25 to 40% narrower than HSE06's, which may itself be too narrow."]}, "run_times": {"this_property": ["HSE06 single point with band energies (78 atoms, 12 k-points, bands at 6 k-points): 39 s on 32 vCPUs (Intel Xeon).", "r²SCAN+rVV10 single point with independent-particle optics (78 atoms, 24 k-points, 314 bands, k·p interpolation between the k-points): 49 s on 16 vCPUs (AMD EPYC).", "r²SCAN+rVV10 single point with independent-particle optics (78 atoms, 24 k-points, 1 k-point for the optics, 93 empty bands): 95 s on 16 vCPUs (Intel Xeon).", "Together these used 59 vCPU-minutes."]}}